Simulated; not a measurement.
{"material": "amorphous SiO₂/largely crystalline HfO₂ with an oxide layer of 50% Ge and 50% Lu, at 10.9×10¹⁴ cations/cm²", "family": "thinner and thicker dipole layers between amorphous silica and largely crystalline hafnia", "design": {"dopant": "Ge", "codopant": "Lu", "share": 50, "cations": 12}, "added_cations_1e14_per_cm2": {"Ge": 5.44, "Lu": 5.44}, "method": "Learned potentials made this structure. NEP89 quenched the two films, and PET-MAD relaxed them, and then, with every mass set to 25 u, melted the middle of the stack at 5000 K, held it at 3200 K for 4.5 ps, cooled it to 1400 K in 9 ps and then to 100 K, and relaxed it. r²SCAN at 500 eV (PAW, Γ point, dipole correction) then relaxed it for up to 12 steps, towards 0.12 eV/Å. Atoms tagged 0 stayed where the potentials put them, and those tagged 2 moved as one body. The undoped stacks' and crystalline oxides' values were calculated beforehand in the DFT code, with the same PAW files. A threshold shift is the vacuum step of a blank, which is the same stack with a layer of HfO₂, less this stack's. The blank's layer has as many cations as this one. What HSE06 adds to the blank is taken from a blank with eight. No cell was tested for whether bonds still join the silica to the hafnia.", "check_against_measurements": "At this dose the method failed its check. With La, Al and Y, mean shifts from the blank were 0.37 V off, where predicting no shift gives 0.29, though the three came out in the measured order. From the stack with no layer, which wasn't the check's zero, they were 0.20 V off. The measured values were interpolated or scaled from other doses, and the other elements and quantities are unchecked at this one. No measured shift was compared for Ge. No measured shift was compared for Lu.", "limits": "There is no silicon channel, gate metal or fixed charge, and the layer was put at the interface by hand. The potentials have no explicit long-range electrostatics. PET-MAD's energies favour large dipoles more than r²SCAN's do, so it probably exaggerates differences between layers. The slab's free faces can set its gap. The melt's height is fixed by an assumed volume for each oxide, which the added thickness mostly repeats.", "note": "This is one small glass. Its step scatters from glass to glass by 0.6 to 1.2 V, depending on the layer, so only the mean of many is a prediction. A state's shares are as the DFT code divides it among the atoms, and another division would give other shares.", "zero_of_the_shifts": "The blank only adds HfO₂ to HfO₂, which should shift nothing, yet its vacuum step lies 0.41 ± 0.05 V from that of the stack with no layer, for an unknown cause. So the zero of these shifts is unsure by about that much, and those from the blank were mostly more negative than the measured ones. This layer's mean shift is negative from the blank and positive from the stack with no layer, so the calculation doesn't show which way it moves a threshold.", "threshold_shift_of_all_cells_V": {"mean": -0.181, "standard_error": 0.082, "cells": 127, "mean_from_the_stack_with_no_layer": 0.219}, "r2SCAN": {"vacuum_step_hafnia_less_silica_eV": -1.677, "slab_gap_eV": 4.11, "highest_filled_state_shares": {"O": 0.93, "Si": 0.02, "Hf": 0.0, "Lu": 0.05, "Ge": 0.0}, "lowest_empty_state_shares": {"O": 0.48, "Si": 0.0, "Hf": 0.5, "Lu": 0.01, "Ge": 0.01}, "threshold_shift_V": -0.207, "largest_force_left_eV_per_angstrom": 0.105, "dopants": {"Ge": {"effective_coordination_number": 4.13, "oxygen_bond_angstrom": 1.77, "share_of_its_oxygens_on_Si": 0.5, "share_of_its_oxygens_on_Hf": 0.18}, "Lu": {"effective_coordination_number": 5.21, "oxygen_bond_angstrom": 2.227, "share_of_its_oxygens_on_Si": 0.37, "share_of_its_oxygens_on_Hf": 0.56}}, "Si_O_Si_bridges": 35, "oxygens_on_one_Si": 26, "O_O_bonds": 0}, "structure_from_the_learned_potentials": {"cell_angstrom": [10.5, 10.5, 31.0], "elements": "O O O Si O O O Si Si Si O O O O Si O O O O O O O O O O Si Si O O O Si Si O Si O O Si O O O Si Si Si O Si O O Si O O O O O O O O Si O Si O O Si Si O Si O Si Si O Si O O O Hf O O Hf O O Hf O O O Hf O O Hf Hf Hf O O Hf Hf O O O Hf Hf O O O O O O O Hf O Hf Hf Hf O O O O O O O Hf O O Hf O O Hf O Hf O O O Hf Hf O Hf O O O O O O O O Hf Hf O O O O O Lu O O O O Ge O Lu O O Ge O Ge Lu O O O Lu O Ge O Lu Ge Ge O O O O Lu", "tags": "100111011010110110000010100110101110001000001010011100100010110000110111221221111112122221112211212222122111121212221111221121111111212112222121111111111111111111111111111111111", "positions_angstrom": [[6.034, 2.452, 14.302], [8.244, 7.063, 5.412], [1.873, 1.411, 7.231], [3.388, 5.319, 11.378], [10.098, 4.052, 12.931], [2.559, 6.162, 10.299], [1.326, 9.439, 7.5], [7.576, 6.065, 11.255], [9.708, 2.57, 9.868], [7.905, 9.722, 8.707], [8.427, 1.768, 10.43], [9.821, 8.393, 6.69], [4.018, 8.751, 11.694], [4.54, 6.132, 12.159], [4.308, 3.884, 6.62], [6.128, 1.242, 11.844], [4.093, 3.965, 10.784], [9.495, 9.501, 9.037], [7.973, 9.884, 5.496], [5.726, 4.216, 5.897], [7.394, 2.097, 5.764], [3.8, 10.243, 7.725], [9.466, 3.593, 20.158], [7.485, 3.846, 7.813], [7.426, 5.844, 9.638], [7.238, 3.66, 6.2], [0.405, 1.994, 6.98], [0.372, 2.265, 11.008], [6.745, 7.457, 11.523], [1.698, 5.361, 7.967], [7.988, 2.925, 19.737], [2.68, 9.256, 8.348], [2.238, 4.978, 12.472], [0.831, 8.597, 13.718], [8.017, 2.354, 15.803], [7.784, 0.582, 7.826], [1.443, 4.853, 6.436], [3.001, 4.612, 5.926], [0.943, 1.474, 14.05], [8.394, 4.509, 5.422], [8.338, 4.94, 8.671], [3.43, 1.327, 7.621], [1.965, 6.646, 8.906], [0.536, 7.417, 8.963], [6.877, 1.305, 10.426], [4.382, 4.26, 8.224], [9.352, 4.145, 9.688], [0.031, 8.687, 8.093], [7.431, 8.528, 7.669], [2.37, 9.661, 9.894], [0.439, 0.053, 16.687], [5.795, 8.434, 13.864], [0.649, 3.451, 6.344], [0.347, 5.81, 5.633], [6.947, 10.209, 9.931], [4.195, 2.248, 6.533], [9.213, 5.822, 5.948], [9.158, 5.789, 7.575], [4.28, 5.611, 16.268], [9.852, 1.128, 6.1], [2.066, 8.848, 14.696], [5.568, 9.56, 15.009], [8.248, 0.815, 6.272], [3.086, 7.684, 8.287], [8.273, 8.459, 6.253], [10.147, 2.132, 8.376], [2.674, 9.663, 11.491], [4.648, 3.212, 9.454], [3.798, 1.894, 9.093], [6.553, 1.712, 15.655], [8.975, 1.83, 13.311], [10.442, 2.836, 16.677], [9.2, 1.059, 23.312], [5.276, 9.896, 24.013], [5.569, 1.847, 16.933], [4.002, 2.753, 25.211], [5.475, 6.216, 23.701], [7.289, 6.854, 22.642], [9.512, 7.986, 22.857], [0.788, 4.427, 21.111], [1.47, 4.226, 15.07], [8.449, 6.116, 17.231], [3.528, 6.657, 17.29], [2.896, 7.779, 24.957], [2.672, 3.997, 20.523], [1.108, 4.429, 23.518], [5.369, 2.683, 23.67], [7.83, 1.016, 24.849], [0.438, 6.426, 23.5], [0.713, 9.172, 21.434], [4.048, 1.832, 19.262], [4.647, 4.273, 20.777], [2.656, 4.432, 24.82], [3.457, 9.734, 25.406], [8.902, 3.811, 23.002], [5.871, 9.29, 22.027], [0.037, 2.627, 23.777], [2.62, 1.666, 20.785], [6.075, 8.165, 24.502], [6.924, 6.004, 25.198], [3.862, 4.336, 23.175], [6.39, 4.402, 23.294], [0.529, 6.593, 16.698], [8.79, 9.538, 24.811], [1.201, 8.374, 24.048], [6.795, 5.509, 18.14], [7.977, 6.272, 20.035], [1.654, 6.595, 18.237], [7.889, 5.114, 21.698], [8.051, 7.638, 24.372], [2.714, 1.985, 16.912], [9.198, 2.686, 25.33], [2.833, 9.674, 17.595], [1.525, 2.762, 25.383], [1.626, 6.188, 25.262], [1.18, 0.77, 23.842], [9.824, 5.773, 21.834], [4.449, 8.475, 18.178], [2.975, 7.791, 19.649], [1.581, 4.484, 17.957], [10.287, 9.866, 23.249], [3.929, 7.806, 23.299], [0.355, 8.273, 18.903], [1.108, 10.085, 18.431], [6.213, 0.073, 25.588], [4.562, 1.52, 13.008], [3.216, 10.281, 21.1], [5.334, 6.055, 21.448], [3.777, 5.834, 14.741], [2.624, 8.391, 21.509], [9.869, 7.601, 20.614], [6.875, 3.778, 20.647], [7.962, 4.33, 24.696], [8.326, 8.777, 20.461], [6.493, 0.955, 23.284], [1.659, 6.549, 21.82], [0.994, 2.517, 21.846], [6.723, 2.769, 25.179], [9.354, 6.062, 24.708], [3.879, 0.957, 23.335], [4.081, 6.044, 25.22], [6.546, 7.928, 20.651], [2.755, 1.153, 24.981], [4.84, 2.455, 21.596], [4.41, 0.147, 14.534], [5.595, 9.451, 19.466], [7.821, 3.669, 18.285], [0.308, 5.816, 19.56], [9.803, 4.537, 17.922], [6.109, 2.541, 9.658], [6.845, 0.087, 15.309], [3.813, 4.066, 16.556], [3.068, 0.626, 12.036], [2.829, 4.532, 14.052], [1.314, 9.084, 12.223], [5.835, 0.623, 20.783], [5.766, 7.049, 18.904], [7.207, 4.773, 12.128], [9.889, 5.793, 12.989], [9.938, 9.136, 14.431], [0.071, 2.314, 12.745], [7.838, 3.643, 13.773], [8.747, 5.68, 14.356], [3.557, 3.023, 13.672], [5.873, 5.691, 16.397], [9.424, 7.221, 15.627], [0.505, 6.942, 13.711], [5.243, 7.724, 12.344], [5.186, 8.869, 16.389], [2.415, 0.153, 15.581], [4.305, 2.764, 17.762], [1.627, 3.357, 16.594], [7.619, 1.408, 19.934], [5.071, 4.202, 18.766], [1.242, 1.184, 19.512], [9.166, 6.464, 11.565], [9.621, 1.005, 15.281]]}, "structure_after_r2SCAN": {"cell_angstrom": [10.5, 10.5, 31.0], "elements": "O O O Si O O O Si Si Si O O O O Si O O O O O O O O O O Si Si O O O Si Si O Si O O Si O O O Si Si Si O Si O O Si O O O O O O O O Si O Si O O Si Si O Si O Si Si O Si O O O Hf O O Hf O O Hf O O O Hf O O Hf Hf Hf O O Hf Hf O O O Hf Hf O O O O O O O Hf O Hf Hf Hf O O O O O O O Hf O O Hf O O Hf O Hf O O O Hf Hf O Hf O O O O O O O O Hf Hf O O O O O Lu O O O O Ge O Lu O O Ge O Ge Lu O O O Lu O Ge O Lu Ge Ge O O O O Lu", "tags": "100111011010110110000010100110101110001000001010011100100010110000110111221221111112122221112211212222122111121212221111221121111111212112222121111111111111111111111111111111111", "positions_angstrom": [[6.011, 2.44, 14.301], [8.244, 7.063, 5.412], [1.873, 1.411, 7.231], [3.385, 5.315, 11.369], [10.117, 4.03, 12.929], [2.549, 6.151, 10.296], [1.326, 9.439, 7.5], [7.578, 6.058, 11.249], [9.705, 2.568, 9.864], [7.905, 9.722, 8.707], [8.422, 1.769, 10.426], [9.821, 8.393, 6.69], [4.016, 8.74, 11.682], [4.534, 6.132, 12.145], [4.308, 3.884, 6.62], [6.103, 1.245, 11.837], [4.092, 3.958, 10.784], [9.495, 9.501, 9.037], [7.973, 9.884, 5.496], [5.726, 4.216, 5.897], [7.394, 2.097, 5.764], [3.8, 10.243, 7.725], [9.416, 3.605, 20.18], [7.485, 3.846, 7.813], [7.427, 5.855, 9.63], [7.238, 3.66, 6.2], [0.405, 1.994, 6.98], [0.366, 2.256, 11.004], [6.752, 7.444, 11.542], [1.698, 5.361, 7.967], [7.957, 2.917, 19.73], [2.68, 9.256, 8.348], [2.236, 4.968, 12.46], [0.814, 8.58, 13.696], [8.0, 2.347, 15.798], [7.784, 0.582, 7.826], [1.443, 4.853, 6.436], [3.001, 4.612, 5.926], [0.919, 1.447, 14.057], [8.394, 4.509, 5.422], [8.338, 4.94, 8.671], [3.43, 1.327, 7.621], [1.965, 6.646, 8.906], [0.536, 7.417, 8.963], [6.874, 1.303, 10.425], [4.382, 4.26, 8.224], [9.351, 4.146, 9.686], [0.031, 8.687, 8.093], [7.431, 8.528, 7.669], [2.374, 9.669, 9.893], [0.411, 0.029, 16.691], [5.801, 8.439, 13.852], [0.649, 3.451, 6.344], [0.347, 5.81, 5.633], [6.943, 10.211, 9.927], [4.195, 2.248, 6.533], [9.213, 5.822, 5.948], [9.158, 5.789, 7.575], [4.275, 5.588, 16.247], [9.852, 1.128, 6.1], [2.045, 8.849, 14.674], [5.569, 9.555, 15.002], [8.248, 0.815, 6.272], [3.086, 7.684, 8.287], [8.273, 8.459, 6.253], [10.147, 2.132, 8.376], [2.667, 9.646, 11.488], [4.649, 3.21, 9.453], [3.798, 1.894, 9.093], [6.54, 1.705, 15.652], [8.957, 1.82, 13.304], [10.435, 2.837, 16.658], [9.187, 1.044, 23.307], [5.263, 9.881, 24.007], [5.556, 1.823, 16.929], [3.989, 2.738, 25.205], [5.462, 6.202, 23.695], [7.284, 6.825, 22.632], [9.5, 7.973, 22.856], [0.794, 4.44, 21.093], [1.461, 4.249, 15.068], [8.421, 6.101, 17.219], [3.516, 6.636, 17.263], [2.883, 7.764, 24.951], [2.664, 3.99, 20.508], [1.095, 4.414, 23.512], [5.356, 2.668, 23.665], [7.817, 1.002, 24.843], [0.425, 6.411, 23.495], [0.699, 9.15, 21.431], [4.025, 1.824, 19.257], [4.638, 4.263, 20.772], [2.643, 4.417, 24.814], [3.444, 9.719, 25.4], [8.898, 3.803, 23.009], [5.824, 9.27, 22.011], [0.024, 2.612, 23.772], [2.59, 1.673, 20.772], [6.062, 8.15, 24.496], [6.911, 5.989, 25.192], [3.849, 4.322, 23.169], [6.377, 4.387, 23.288], [0.49, 6.584, 16.698], [8.777, 9.523, 24.805], [1.188, 8.359, 24.042], [6.776, 5.495, 18.144], [7.953, 6.256, 20.028], [1.639, 6.589, 18.211], [7.897, 5.094, 21.684], [8.038, 7.623, 24.366], [2.698, 1.977, 16.903], [9.185, 2.671, 25.324], [2.823, 9.652, 17.546], [1.512, 2.747, 25.377], [1.613, 6.173, 25.256], [1.167, 0.756, 23.836], [9.818, 5.771, 21.82], [4.431, 8.457, 18.148], [2.949, 7.793, 19.625], [1.576, 4.483, 17.952], [10.274, 9.852, 23.243], [3.916, 7.792, 23.293], [0.346, 8.273, 18.901], [1.116, 10.073, 18.415], [6.2, 0.058, 25.582], [4.548, 1.514, 13.011], [3.186, 10.28, 21.093], [5.298, 6.057, 21.444], [3.794, 5.811, 14.716], [2.615, 8.379, 21.492], [9.839, 7.595, 20.588], [6.847, 3.775, 20.636], [7.949, 4.315, 24.69], [8.29, 8.758, 20.455], [6.48, 0.94, 23.278], [1.654, 6.539, 21.822], [0.969, 2.525, 21.831], [6.71, 2.754, 25.173], [9.341, 6.048, 24.702], [3.866, 0.942, 23.329], [4.068, 6.03, 25.214], [6.511, 7.909, 20.637], [2.742, 1.138, 24.975], [4.828, 2.448, 21.591], [4.398, 0.129, 14.544], [5.562, 9.432, 19.445], [7.804, 3.651, 18.274], [0.294, 5.812, 19.545], [9.788, 4.531, 17.903], [6.109, 2.543, 9.658], [6.846, 0.083, 15.296], [3.804, 4.048, 16.536], [3.053, 0.6, 12.067], [2.818, 4.522, 14.038], [1.304, 9.055, 12.202], [5.776, 0.606, 20.753], [5.742, 7.033, 18.89], [7.199, 4.759, 12.106], [9.899, 5.764, 12.983], [9.925, 9.139, 14.406], [0.059, 2.286, 12.738], [7.829, 3.642, 13.766], [8.742, 5.663, 14.342], [3.516, 2.99, 13.686], [5.865, 5.661, 16.398], [9.385, 7.222, 15.617], [0.497, 6.93, 13.705], [5.239, 7.72, 12.336], [5.234, 8.839, 16.384], [2.374, 0.172, 15.536], [4.288, 2.75, 17.749], [1.619, 3.36, 16.578], [7.589, 1.398, 19.931], [5.05, 4.184, 18.759], [1.238, 1.176, 19.49], [9.164, 6.441, 11.571], [9.586, 0.968, 15.272]]}, "run_times": ["melt and quench of 2 cells with the learned potential PET-MAD, 64 runs (177 atoms): 4,263 to 6,006 s each on 4 vCPUs (AMD EPYC).", "r²SCAN relaxation, 127 runs (177 atoms): 154 to 1,325 s each on 16 vCPUs (AMD EPYC, Intel Xeon).", "HSE06 single point, 4 runs (177 atoms): 616 to 988 s each on 16 vCPUs (AMD EPYC, Intel Xeon).", "r²SCAN relaxation (177 atoms): 655 s on 16 vCPUs (Intel Xeon)."]}